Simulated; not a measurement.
{"formula": "Ca2NF", "space_group": "Fd-3m", "property": "dielectric response", "method": {"name": "r²SCAN perturbation theory, at 0 K", "program": "dft", "known_error": "In our tests against measurements, in r²SCAN, electronic permittivities of main-group and closed-shell compounds were typically 4% too high (65 crystals), and static ones under 20 were 4% off (85, mostly measured at room temperature)."}, "notes": ["The indices and the reflectance, at normal incidence, hold well below the gap and above the vibrations, and the polarisability is by Clausius and Mossotti's relation.", "Tensors have x along a and y in the plane of a and b, and a Born tensor is that of the atom at its site's listed position, with a row for each direction of the field.", "The listed frequencies are harmonic, at Γ and transverse, with each degenerate set given once. Stability away from Γ wasn't calculated.", "The remaining notes are on the crystal's structure and ground state.", "The gap in r²SCAN is typically 20 to 30% too narrow, by our tests."], "values": {"static_permittivity": 17.0, "electronic_permittivity": 4.03, "ionic_permittivity": 12.9, "refractive_index": 2.01, "principal_refractive_indices": [2.008, 2.008, 2.008], "birefringence": 0.0, "reflectance_below_the_gap": 0.112, "electronic_polarisability_Å3_per_formula_unit": 7.35, "static_permittivity_tensor": [[17.0, 0, 0], [0, 17.0, 0], [0, 0, 17.0]], "electronic_permittivity_tensor": [[4.03, 0, 0], [0, 4.03, 0], [0, 0, 4.03]], "born_charges_e": [{"site": "Ca", "mean": 2.19, "tensor": [[2.19, -0.13, -0.13], [-0.13, 2.19, -0.13], [-0.13, -0.13, 2.19]]}, {"site": "N", "mean": -2.85, "tensor": [[-2.85, -0.5, -0.5], [-0.5, -2.85, -0.5], [-0.5, -0.5, -2.85]]}, {"site": "F", "mean": -1.52, "tensor": [[-1.52, 0.17, 0.17], [0.17, -1.52, 0.17], [0.17, 0.17, -1.52]]}], "infrared_active_frequencies_cm-1": [112, 190, 211, 360, 504], "permittivity_that_each_adds": [3.9, 4.37, 0.52, 3.99, 0.15], "other_optical_frequencies_cm-1": [155, 167, 182, 183, 184, 194, 198, 286, 317, 333, 345, 355, 399, 541], "highest_polar_longitudinal_frequency_cm-1": 568}, "structure": {"origin_choice": 2, "cell": {"a": 9.93}, "sites": [["Ca", "32e", 0.2396, 0.2396, 0.2396], ["N", "16c", 0, 0, 0], ["F", "16d", 0.5, 0.5, 0.5]], "relaxed_in": "r²SCAN", "starting_structure": "a calculated one from the Open Quantum Materials Database"}, "ground_state": {"method": "r²SCAN", "program": "dft", "energy_above_hull_meV_per_atom": 0, "magnetic_order": "none"}, "notes_on_the_results": {"notes": ["Of the 12.9 that the ions add to the mean permittivity, 4.37 comes from the vibration at 190 cm⁻¹ (kinetic energy 78% F and 19% Ca), 3.99 from that at 360 cm⁻¹ (89% N) and 3.90 from that at 112 cm⁻¹ (93% F). The polar vibrations' mean frequency, weighted by what each adds and taken over inverse squares, is 165 cm⁻¹.", "The lowest optical vibration's kinetic energy is 93% F, and the highest one's 99% N.", "The structure's symmetry forbids piezoelectricity."]}, "run_times": {"this_property": ["r²SCAN DFPT Γ-point phonons, permittivity and Born charges with their ground state (16 atoms, 4×4×4 k-mesh, 4×4×4 k-mesh for the density and further k-points of its own for the field's response): 19 s on 16 vCPUs (AMD EPYC)."]}}